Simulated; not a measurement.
{"film": "amorphous Zr₂Al₂O₇", "guest": "Sn", "method": "Plane-wave PAW DFT in our DFT code, at Γ, in fixed periodic cells with one added atom of the guest. Many starts were proposed by a learned potential, and r²SCAN found every structure here, with a cutoff of 330 eV, coarse grids and a held total spin. Energies are single points at those structures, with a free spin and the program's search for lower electronic states, in r²SCAN, r²SCAN+rVV10 and PBEsol at 570 eV, and in HSE06 and DD-PBE0 at 510 eV. (The cutoffs are smooth, and the program's warnings quote their upper ends, 10% higher.) Another method may prefer another site, spin or path than r²SCAN's. DD-PBE0 is PBE0 with 1/ε∞ of exact exchange, here 0.26. A full shell with a wide gap was tested for a magnetic state only in r²SCAN. There is no spin–orbit coupling, and no thermal or zero-point term. A cell's highest filled and lowest empty Kohn–Sham levels are given where they lie at the guest, shifted for its images, which can put them outside the gap.", "cells": "The film is modelled by 6 periodic cells, with no surface, which were chosen from 8 for a low energy and a wide gap. First the learned potential PET-MAD-S 1.6 quenched them from the melt at a median rate of about 60 K/ps, with springs to keep hot anions from pairing. r²SCAN, in an earlier build of our DFT code, then aged each by keeping whichever of over 100 local disturbances lowered it, and r²SCAN+rVV10 relaxed it to zero stress. This record uses 2 of them.", "check_against_measurements": "We found no measured energy of solution or charge level to check these against. Ten ions' bonds in silica, two silicate glasses and As₂Se₃ were a mean of 3.7% from those in X-ray absorption, and mostly too long, which missed our mark of 3%. The measured ions have compensating charges nearby, which these lack, and six are in a glass of another composition.", "known_errors": "Cells scatter by a median 0.14 eV, and in 10 trials another seed's first search moved the stablest energy by a mean of 0.15 eV (each about 6% of a typical one), and at worst by 0.65 eV. In cells four times as large, 9 energies at charge +1 moved by a mean of 0.02 eV (about 1%), 16 at +2 by 0.10 eV (2%), and 10 at higher charges by 0.25 eV (5%), and at worst by 0.53 eV. About a tenth of charged sites have a potential that is centred away from the guest, and can be further off. VASP's r²SCAN, at the same structures, differed from 21 energies of solution by a mean of 0.04 eV (1.5%). A search twice as hard found a site over 0.1 eV lower for 16 of 81 charges, and ended that much higher for 3. Real films have rarer and deeper sites, and other defects, than a few small cells do, and their density may differ.", "film_alone": {"atoms_in_a_cell": {"Al": 20, "O": 70, "Zr": 20}, "density_g_per_cm3": 4.74, "r²SCAN_permittivity_at_Γ_as_a_median_of_three_cells": {"static": 15.85, "optical": 3.91}, "gap_at_Γ_eV": {"r²SCAN": 4.27, "r²SCAN+rVV10": 4.26, "PBEsol": 3.74, "HSE06": 5.4, "DD-PBE0": 6.26}}, "definitions": "An energy of solution is that of moving one atom from its own crystal (white (β) Sn, relaxed in each semilocal method on a dense mesh), or from the vacuum, to the lowest site found in a cell. Any electrons go to or from the middle of that method's gap. A real contact sets another Fermi level, and each eV higher adds the charge × 1 eV, so a negative energy needn't mean that the metal dissolves. A charge is the whole cell's, and needn't be the guest's oxidation state. Its images are corrected by Kumagai and Oba's scheme. Charges from 0 to +4 were tried. A learned potential relaxed over 100 starts in a cell, in its voids and its bonds, and at each charge r²SCAN relaxed the lowest few and some others. In cell 1 r²SCAN also started from low sites found there for Ir, Ca and In. In cell 2 r²SCAN also started from low sites found there for Y, Ag and Ru. The guest replaces no atom, so a slow reaction with the film could end lower. A charge has values only if r²SCAN leaves no loose electron, hole or spin in the film in at least half of the cells, though the film's own bonds may take up or give a pair of electrons. A level under 0 or over the gap lies in a band. Two of the film's atoms count as bonded up to 0.33 Å over their covalent radii's sum, unless both are Si, Ge, B or P and they share two or more N, O or C neighbours. A bond is listed as broken or made only if their distance also changes by over 0.5 Å, and a metal's contacts with metals, Si or Ge aren't listed.", "stablest_charge_at_mid-gap": {"r²SCAN": "+2", "r²SCAN+rVV10": "+2", "PBEsol": "+2", "HSE06": "+4", "DD-PBE0": "+4"}, "its_mean_energy_of_solution_eV": {"from_its_crystal": {"r²SCAN": 1.0, "r²SCAN+rVV10": 0.71, "PBEsol": 0.74}, "from_the_free_atom": {"r²SCAN": -2.13, "r²SCAN+rVV10": -2.68, "PBEsol": -2.82, "HSE06": -2.77, "DD-PBE0": -2.88}}, "references'_moments_μB": {"the_free_atom": 2.0}, "mean_charge_levels_over_the_valence_edge_eV": {"r²SCAN": {"+4/+2": 2.13, "+2/0": 3.18}, "r²SCAN+rVV10": {"+4/+2": 2.1, "+2/0": 3.19}, "PBEsol": {"+4/+2": 1.78, "+2/0": 2.81}, "HSE06": {"+4/+2": 2.99, "+2/0": 3.88}, "DD-PBE0": {"+4/+2": 3.44, "+2/0": 4.34}}, "methods_agree_on": {"the_stablest_charge": false, "the_sign_from_its_crystal": true, "the_sign_from_the_free_atom": true}, "by_charge": {"0": {"mean_from_its_crystal_eV": {"r²SCAN": 3.09, "r²SCAN+rVV10": 2.83, "PBEsol": 2.63}, "mean_from_the_free_atom_eV": {"r²SCAN+rVV10": -0.56, "PBEsol": -0.94, "HSE06": 0.17, "DD-PBE0": 0.14}, "r²SCAN_lowest_sites": {"cell 1": {"film's_bonds_changed": {"broken": {"Al–O": 2, "Zr–O": 4}, "made": {"Al–O": 2, "Zr–O": 2}}, "neighbours_Å": "O 2.01, O 2.26, O 2.61, Zr 3.08, Zr 3.18", "guest's_Bader_charge_e": 0.35, "cell's_moment_μB": 0, "highest_filled_level": {"over_the_film's_valence_edge_eV": 2.17, "share_on_the_guest": 0.28}, "atoms_within_3.6_Å_of_the_guest_xyz": "O 1.90 0.60 -0.27; O -0.73 2.05 -0.63; Al 1.93 0.56 1.66; O -2.25 0.27 1.28; O -0.46 -2.16 1.76; Zr -2.76 0.79 -0.87; O 0.57 -2.99 -0.42; Zr -1.67 -2.59 0.00; O 0.67 0.76 -2.93; Zr -0.40 -0.53 3.11; Al -0.36 2.05 -2.44; O -0.73 1.51 2.85; O -2.86 -1.29 -1.04; Al 3.47 -0.14 -0.51; O -1.96 1.19 -2.71"}, "cell 2": {"from_its_crystal_eV": 2.45, "film's_bonds_changed": {"broken": {"Al–O": 5, "Zr–O": 12}, "made": {"Al–O": 6, "Zr–O": 8}}, "neighbours_Å": "O 2.04, O 2.05, O 2.07, Zr 2.89", "guest's_Bader_charge_e": 1.46, "cell's_moment_μB": 0, "atoms_within_3.6_Å_of_the_guest_xyz": "O 1.41 1.06 -1.03; O -1.26 0.20 -1.61; O -1.12 1.67 0.48; O 2.37 -1.23 0.04; O 1.52 0.38 2.19; Zr 0.97 -2.59 0.83; Al -2.40 1.39 -0.93; O -0.45 -2.10 2.28; Al -0.92 -0.70 -3.07; O -0.75 -3.18 -0.40; O 0.77 -1.49 -3.01; Zr -1.33 2.09 2.46; O -2.29 0.24 2.63; Al 1.64 2.72 -1.52; Zr 3.21 0.14 -1.52"}}}, "+2": {"mean_from_its_crystal_eV": {"r²SCAN": 1.0, "r²SCAN+rVV10": 0.71, "PBEsol": 0.74}, "mean_from_the_free_atom_eV": {"r²SCAN": -2.13, "r²SCAN+rVV10": -2.68, "PBEsol": -2.82, "HSE06": -2.2, "DD-PBE0": -2.27}, "r²SCAN_lowest_sites": {"cell 1": {"from_its_crystal_eV": 1.67, "charge_correction_in_that_eV": 0.35, "film's_bonds_changed": {"broken": {"Al–O": 4, "Zr–O": 6}, "made": {"Al–O": 6, "Zr–O": 7}}, "neighbours_Å": "O 2.14, O 2.21, O 2.22, O 2.63, Zr 3.04", "guest's_Bader_charge_e": 1.46, "cell's_moment_μB": 0, "highest_filled_level": {"over_the_film's_valence_edge_eV": 0.4, "share_on_the_guest": 0.3}, "atoms_within_3.6_Å_of_the_guest_xyz": "O -0.64 -1.78 1.00; O 0.70 0.95 1.87; O 2.21 0.00 -0.15; O -0.18 -2.04 -1.65; O -1.35 2.29 0.34; Al 2.37 0.55 1.51; O -2.96 -0.11 0.01; Zr -1.41 2.12 -1.66; O 0.60 1.99 -2.24; O -2.06 0.67 2.36; Al -1.23 -1.08 -2.87; Zr -2.58 -1.25 1.83; Al 1.52 -2.02 -2.31; O 0.59 -0.69 -3.48"}, "cell 2": {"from_its_crystal_eV": 0.32, "charge_correction_in_that_eV": 0.19, "film's_bonds_changed": {"broken": {"Al–O": 4, "Zr–O": 11}, "made": {"Al–O": 5, "Zr–O": 9}}, "neighbours_Å": "O 2.05, O 2.06, O 2.08, O 2.65, Zr 2.90", "guest's_Bader_charge_e": 1.47, "cell's_moment_μB": 0, "highest_filled_level": {"over_the_film's_valence_edge_eV": 0.59, "share_on_the_guest": 0.34}, "atoms_within_3.6_Å_of_the_guest_xyz": "O -1.31 0.29 -1.55; O 1.39 1.02 -1.11; O -1.12 1.68 0.51; O 1.54 0.29 2.14; O 2.36 -1.27 -0.09; Zr 1.01 -2.61 0.78; Al -2.41 1.47 -0.87; O -0.37 -2.17 2.23; Al -0.97 -0.48 -3.03; O 0.38 -1.56 -2.89; O -0.61 -3.40 -0.30; O -2.31 0.20 2.60; Zr -1.32 2.07 2.48; Al 1.63 2.70 -1.56; Zr 3.14 0.05 -1.73"}}}, "+3": {"mean_from_its_crystal_eV": {"r²SCAN": 1.52, "r²SCAN+rVV10": 1.26, "PBEsol": 1.29}, "mean_from_the_free_atom_eV": {"r²SCAN": -1.61, "r²SCAN+rVV10": -2.12, "PBEsol": -2.28, "HSE06": -2.02, "DD-PBE0": -2.1}, "r²SCAN_lowest_sites": {"cell 1": {"from_its_crystal_eV": 1.74, "charge_correction_in_that_eV": 0.53, "film's_bonds_changed": {"broken": {"Al–O": 11, "Zr–O": 17}, "made": {"Al–O": 14, "Zr–O": 18}}, "neighbours_Å": "O 2.06, O 2.09, O 2.11, O 2.24, O 2.43", "guest's_Bader_charge_e": 1.96, "cell's_moment_μB": 1.0, "guest's_Hirshfeld_moment_μB": 0.38, "highest_filled_level": {"over_the_film's_valence_edge_eV": 1.63, "share_on_the_guest": 0.36}, "lowest_empty_level": {"over_the_film's_valence_edge_eV": 2.51, "share_on_the_guest": 0.35}, "atoms_within_3.6_Å_of_the_guest_xyz": "O -1.14 -1.23 1.20; O 1.24 -0.06 1.68; O -1.54 1.36 0.46; O 1.76 -0.08 -1.38; O -0.07 -2.05 -1.30; O -0.70 0.71 -2.52; Al 1.13 1.03 -2.74; Zr -2.89 0.04 1.32; O -2.95 -0.92 -0.80; Al 1.36 -1.71 -2.34; Al -0.92 3.00 0.84; Al -1.88 -2.08 -1.68; Zr -0.09 -0.54 3.28; Zr 3.49 -0.57 -0.24"}, "cell 2": {"from_its_crystal_eV": 1.3, "charge_correction_in_that_eV": 0.65, "film's_bonds_changed": {"broken": {"Al–O": 2, "Zr–O": 8}, "made": {"Al–O": 5, "Zr–O": 8}}, "neighbours_Å": "O 1.98, O 2.03, O 2.12, O 2.22, O 2.32", "guest's_Bader_charge_e": 1.97, "cell's_moment_μB": 1.0, "guest's_Hirshfeld_moment_μB": 0.38, "highest_filled_level": {"over_the_film's_valence_edge_eV": 0.87, "share_on_the_guest": 0.34}, "lowest_empty_level": {"over_the_film's_valence_edge_eV": 2.0, "share_on_the_guest": 0.35}, "atoms_within_3.6_Å_of_the_guest_xyz": "O 1.16 1.05 -1.22; O -1.30 1.50 0.43; O -1.40 0.02 -1.58; O 1.17 0.27 1.87; O 1.95 -1.25 -0.15; O -0.67 -2.14 1.91; Al -2.54 1.24 -0.97; Zr 0.81 -2.84 0.69; Al -1.14 -0.62 -3.16; Zr 3.00 0.14 -1.69; Zr -1.57 1.98 2.37; Al 1.40 2.68 -1.77"}}}, "+4": {"mean_from_its_crystal_eV": {"r²SCAN": 1.0, "r²SCAN+rVV10": 0.76, "PBEsol": 0.92}, "mean_from_the_free_atom_eV": {"r²SCAN": -2.12, "r²SCAN+rVV10": -2.63, "PBEsol": -2.64, "HSE06": -2.77, "DD-PBE0": -2.88}, "r²SCAN_lowest_sites": {"cell 1": {"from_its_crystal_eV": 1.05, "charge_correction_in_that_eV": 1.09, "film's_bonds_changed": {"broken": {"Al–O": 10, "Zr–O": 18}, "made": {"Al–O": 13, "Zr–O": 20}}, "neighbours_Å": "O 2.00, O 2.04, O 2.04, O 2.07, O 2.14, O 2.16", "guest's_Bader_charge_e": 2.57, "cell's_moment_μB": 0, "atoms_within_3.6_Å_of_the_guest_xyz": "O -0.50 0.86 -1.74; O -1.25 1.39 0.81; O 1.43 -0.07 1.46; O -1.02 -1.14 1.39; O 1.79 0.00 -1.17; O -0.03 -1.88 -1.06; Al 1.17 1.14 -2.50; O -2.84 -0.79 -0.52; Al 1.43 -1.60 -2.17; Al -1.86 -2.03 -1.42; Zr -2.73 0.20 1.67; Zr 0.15 -0.56 3.18; Al -0.85 3.10 1.12; Zr 3.43 -0.43 0.10; Al -1.30 2.42 -2.25; O 0.89 -0.41 -3.44"}, "cell 2": {"from_its_crystal_eV": 0.96, "charge_correction_in_that_eV": 1.23, "film's_bonds_changed": {"broken": {"Al–O": 2, "Zr–O": 9}, "made": {"Al–O": 5, "Zr–O": 8}}, "neighbours_Å": "O 1.99, O 2.00, O 2.08, O 2.11, O 2.13, O 2.14", "guest's_Bader_charge_e": 2.59, "cell's_moment_μB": 0, "atoms_within_3.6_Å_of_the_guest_xyz": "O 1.05 1.01 -1.36; O -1.38 1.39 0.39; O -0.61 -1.57 1.22; O -1.42 -0.17 -1.55; O 1.16 0.30 1.76; O 1.73 -1.23 -0.28; Al -2.59 1.12 -1.04; Zr 0.74 -2.97 0.53; Zr 2.88 0.09 -1.82; Zr -1.69 1.97 2.30; Zr 0.36 -1.17 3.25; Al -1.21 -0.67 -3.22; Al 1.32 2.64 -1.91; Zr 3.21 -0.76 1.27; O 3.32 1.21 0.56"}}}}, "charges_with_no_value": {"+1": "In r²SCAN an electron lies in the film, away from the guest, in most or all of the cells."}, "doubts": ["Some of these results are doubtful; see the notes after them."], "notes_on_the_results": {"doubts": ["At charge 0 in cell 2, in r²SCAN, r²SCAN+rVV10, PBEsol and HSE06, an electron lies in the film, away from the guest."]}, "run_times": ["the guest's starting places, by geometry alone, 2 runs: 11 s each on 4 vCPUs (Intel Xeon).", "relaxations with a learned potential, and not DFT, 20 runs (111 atoms): 5 to 24 s each on one shared H100.", "relaxations at each charge, in r²SCAN at the searches' cutoff, in our DFT code, 2 runs (111 atoms): 5,581 to 7,950 s each on 8 vCPUs (Intel Xeon).", "relaxations at each charge, in r²SCAN at the searches' cutoff, in our DFT code, 10 runs (111 atoms): 181 to 1,385 s each on 4 vCPUs (AMD EPYC 9755).", "relaxations of the film with the guest taken out, in r²SCAN at the searches' cutoff, in our DFT code, 4 runs (110 atoms): 411 to 755 s each on 4 vCPUs (AMD EPYC 9755).", "single points in r²SCAN, with the search for lower states, in our DFT code, 4 runs (110 atoms): 67 to 339 s each on 8 vCPUs (AMD EPYC 9755, Intel Xeon 6975P-C).", "single points in r²SCAN, then r²SCAN+rVV10, then PBEsol, with the search for lower states, in our DFT code, 10 runs (110 to 111 atoms): 90 to 361 s each on 8 vCPUs (AMD EPYC, AMD EPYC 9755, Intel Xeon 6975P-C).", "single points in HSE06, then DD-PBE0, with the search for lower states, in our DFT code, 2 runs (110 atoms): 14 to 20 s each on one H200.", "single points in HSE06, then DD-PBE0, with the search for lower states, in our DFT code, 8 runs (111 atoms): 15 to 48 s each on one H100.", "the free atom in r²SCAN, in our DFT code (1 atoms): 185 s on 8 vCPUs (AMD EPYC).", "the free atom in r²SCAN+rVV10, in our DFT code (1 atoms): 380 s on 8 vCPUs (AMD EPYC).", "the free atom in PBEsol, in our DFT code (1 atoms): 100 s on 8 vCPUs (AMD EPYC).", "the free atom in HSE06, in our DFT code (1 atoms): 107 s on 8 vCPUs (AMD EPYC).", "the free atom in DD-PBE0, in our DFT code (1 atoms): 180 s on 8 vCPUs (Intel Xeon).", "the guest's own crystal, relaxed in r²SCAN, in our DFT code (4 atoms): 27 s on 8 vCPUs (AMD EPYC).", "the guest's own crystal, relaxed in r²SCAN+rVV10, in our DFT code (4 atoms): 42 s on 8 vCPUs (AMD EPYC).", "the guest's own crystal, relaxed in PBEsol, in our DFT code (4 atoms): 17 s on 8 vCPUs (AMD EPYC)."]}